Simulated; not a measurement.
{"material": "ZrO2 with La on 6.25% of the cation sites and compensating vacancies on 1.56% of the O sites, as a (001) film at +1% biaxial strain", "series": ["Fluorite oxides with 2 La on cation sites and 1 anion vacancy, in a cell of 32 formula units, as a (001) film at +1% strain: the host changes", "ZrO2 with 2 X on cation sites and 1 anion vacancy, in a cell of 32 formula units, as a (001) film at +1% strain: the element X changes", "ZrO2 with 2 La on cation sites and 1 anion vacancy, in a cell of 32 formula units, as a (001) film: the strain changes"], "method": "Plane-wave PAW DFT in our DFT code, with static nuclei, in a neutral periodic cell of 32 formula units, Zr30La2O63. Structures were searched with the learned potential PET-MAD, which also proposed the steps, and relaxed on r²SCAN+rVV10's forces at the k-point (¼, ¼, ¼). Values in r²SCAN, PBEsol and LDA are each relaxed again in that functional, on its own lattice, and HSE06's are single points on the r²SCAN+rVV10 structures. Energies, gaps and charges are taken on four k-points that include Γ, after a search for lower electronic states, which also tries spin in the main method, and in the others if the gap is narrow. A gap is between the last filled and the first empty level there, a defect's included. The smooth cutoff is centred at 570 eV, or 510 eV in HSE06. The film is a bulk cell with no surfaces, whose plane is held at this strain from the same composition's stress-free polar phase (positive is tensile). It can stretch and shear out of that plane. The polar phase's long axis is a, its polar and spacer layers alternate along b, and its polar axis is c. Space groups are those of the pure oxides. The starting state was tested for a plateau by relaxing its atoms further, towards 0.001 eV/Å, and then its cell if they moved, and any fall of over 0.5 meV per formula unit was kept. The reversed states and any minimum on a route weren't tested so. The cations are in one fixed quasi-random arrangement. Coordinations are Hoppe's effective ones, with their weighted bond lengths. The dopants' and vacancies' sites aren't searched again in the reversed state, so it can differ in energy. Uniform reversal is a climbing elastic band on which the rows of anions along c are held in step, as is the ions' net shift along a and b. The atoms are otherwise free. A barrier is its top over the starting state. That top wasn't tested for a second unstable direction, so a lower way may lie beside it. The polarisation is half the charge that a reversal moves along c, by Berry phases. Those phases, and the images' and the reversed state's energies, are at (¼, ¼, ¼). The steepest slope is the field along c at which the band's own path would run downhill throughout. Nothing is relaxed in a field, so it only estimates the intrinsic coercive field. Real films switch by nuclei and moving walls, at lower fields. The free path holds no atoms, and its barrier depends on the cell's size. It was searched with PET-MAD, on which its way between the saddles rests. The other methods have only the saddle that is highest in the main one.", "known_errors": ["The checks against measurements give mean differences, for r²SCAN+rVV10 unless another method is named. Our marks were set beforehand. A value's is in brackets, and changes between compositions or stresses have to be within 50% of their size, with 80% going the right way.", "The polarisation by the tetragonal route, against spontaneous ones inferred from Y-doped HfO2 films: 12% off on 3 values (mark 20%). This met our marks.", "That polarisation, against √3 times the remanent one of (111) HfO2 films with Ce, Y or Zr: 2.1 times as large on 5 values (mark 20%); the changes are 46% off; 2 of 2 go the right way. This missed our marks. A remanent value counts only the part of a film that is polar and switches.", "The steepest slope of a uniform reversal's energy against its polarisation, on the route where it's least, against the coercive fields along c of (111) HfO2 films with Ce, Y or Zr: 7.7 times as large on 5 values (mark 50%). This missed our marks. Films switch by nuclei and moving walls.", "Barriers have no measured values. Other dopants weren't checked, nor the effects of vacancies or strain.", "VASP's r²SCAN+rVV10 differs by 4% on 22 barriers (of 74 meV per formula unit on average).", "In undoped crystals, on 24 barriers (of 106 meV per formula unit on average), the differences from the RPA are 5% for r²SCAN+rVV10, 7% for r²SCAN, 5% for PBEsol, 9% for LDA and 12% for HSE06.", "The free path is searched twice, the second time harder, and the lower sound one is kept. ", "Our DFT code warns that the Berry phases' mesh is coarse, but 2×2×4 k-points changed 15 polarisations by 0.3% at most.", "Another quasi-random arrangement of the dopants changed 48 uniform barriers by 11% on average, and 37 meV per formula unit at most."], "doubts": ["Some of these results are doubtful; see the notes after them."], "starting_state": {"r²SCAN+rVV10": {"a_b_c_A": [5.353, 5.137, 5.098], "angles_deg": [89.8, 89.9, 90.0], "volume_per_cation_site_A3": 35.05, "by_element": {"La": {"coordination": 6.6, "bond_A": 2.403, "bader_charge_e": 2.14}, "Zr": {"coordination": 6.5, "bond_A": 2.149, "bader_charge_e": 2.69}, "O": {"coordination": 3.3, "bond_A": 2.155, "bader_charge_e": -1.35}}, "mean_anion_shifts_from_fluorite_A": {"tetragonal_along_a": 0.363, "polar_along_c": 0.263, "antipolar_along_c": 0.262}, "mean_stress_in_the_plane_GPa": 3.8}, "gap_eV": {"r²SCAN+rVV10": 3.81, "HSE06": 4.87}}, "uniform_reversal": {"by the tetragonal structure": {"motion": "The threefold oxygens go back through their fluorite sites, and the same layers end polar.", "barrier_meV_per_formula_unit": {"r²SCAN+rVV10": 41.7, "r²SCAN": 39.1, "PBEsol": 39.6, "LDA": 39.2, "HSE06": 37.6}, "polarisation_uC_per_cm2": {"r²SCAN+rVV10": 41.8, "r²SCAN": 39.6, "PBEsol": 43.1, "LDA": 44.1}, "steepest_slope_as_a_field_there_and_back_MV_per_cm": {"r²SCAN+rVV10": [11.4, 6.2], "r²SCAN": [13.1, 6.9], "PBEsol": [13.5, 8.4], "LDA": [13.9, 9.0]}, "reversed_state's_energy_meV_per_formula_unit": {"r²SCAN+rVV10": 36.7, "r²SCAN": 35.2, "PBEsol": 32.7, "LDA": 33.2}, "r²SCAN+rVV10": {"tetragonal_minimum": "a distorted one, in which only 34% of the Hf and Zr that could have eight bonds keep them", "anions'_mean_travel_against_the_cations_A": 0.482, "effective_charge_of_an_anion_over_that_travel_e": -1.93, "images": {"charge_switched_uC_per_cm2": [0.0, 6.6, 14.7, 23.4, 31.7, 39.6, 43.5, 45.9, 50.1, 58.1, 67.8, 76.3, 83.7], "energy_meV_per_formula_unit": [0.0, 6.4, 18.5, 27.3, 29.9, 25.8, 20.8, 26.3, 34.2, 38.4, 41.6, 39.0, 36.7], "largest_force_left_eV_per_A": 0.04}}, "top": {"r²SCAN+rVV10": {"a_b_c_A": [5.353, 5.137, 5.113], "angles_deg": [91.1, 89.2, 90.0], "volume_per_cation_site_A3": 35.14, "by_element": {"La": {"coordination": 7.0, "bond_A": 2.399, "bader_charge_e": 2.14}, "Zr": {"coordination": 6.2, "bond_A": 2.138, "bader_charge_e": 2.69}, "O": {"coordination": 3.1, "bond_A": 2.148, "bader_charge_e": -1.35}}, "mean_anion_shifts_from_fluorite_A": {"tetragonal_along_a": 0.326, "polar_along_c": -0.126, "antipolar_along_c": -0.116}, "mean_stress_in_the_plane_GPa": 2.9}, "gap_eV": {"r²SCAN+rVV10": 3.88, "HSE06": 4.96}}}, "with the layers changing roles": {"motion": "The spacer layers turn polar as the polar ones turn into spacers. Halfway is the Pbcn structure, or the tetragonal one where the antipolar shift vanishes.", "barrier_meV_per_formula_unit": {"r²SCAN+rVV10": 32.5, "LDA": 28.3, "HSE06": 26.2}, "polarisation_uC_per_cm2": {"r²SCAN+rVV10": 36.7, "LDA": 38.2}, "steepest_slope_as_a_field_there_and_back_MV_per_cm": {"r²SCAN+rVV10": [8.4, 18.0], "LDA": [10.8, 31.5]}, "reversed_state's_energy_meV_per_formula_unit": {"r²SCAN+rVV10": 18.8, "LDA": 17.8}, "antipolar_shift_near_halfway_A": {"r²SCAN+rVV10": 0.16, "LDA": 0.06}, "r²SCAN+rVV10": {"anions'_mean_travel_against_the_cations_A": 0.422, "effective_charge_of_an_anion_over_that_travel_e": -1.93, "images": {"charge_switched_uC_per_cm2": [0.0, 5.8, 11.9, 18.7, 26.2, 33.4, 38.3, 43.3, 46.3, 48.7, 49.2, 53.1, 56.6, 60.8, 65.5, 69.7, 73.5], "energy_meV_per_formula_unit": [0.0, 4.2, 13.5, 23.7, 30.8, 32.4, 30.6, 24.4, 16.7, 9.3, 4.4, 5.2, 11.1, 17.6, 20.1, 19.7, 18.8], "largest_force_left_eV_per_A": 0.07}}, "top": {"r²SCAN+rVV10": {"a_b_c_A": [5.353, 5.137, 5.118], "angles_deg": [90.0, 91.6, 90.0], "volume_per_cation_site_A3": 35.17, "by_element": {"La": {"coordination": 7.1, "bond_A": 2.41, "bader_charge_e": 2.14}, "Zr": {"coordination": 6.0, "bond_A": 2.13, "bader_charge_e": 2.69}, "O": {"coordination": 3.1, "bond_A": 2.139, "bader_charge_e": -1.35}}, "mean_anion_shifts_from_fluorite_A": {"tetragonal_along_a": 0.328, "polar_along_c": 0.069, "antipolar_along_c": 0.121}, "mean_stress_in_the_plane_GPa": 2.3}, "gap_eV": {"r²SCAN+rVV10": 3.98, "HSE06": 5.05}}}, "across the cation planes": {"motion": "The threefold oxygens go on through a plane of cations, by the Pbcm structure. That moves charge the opposite way to the other two routes.", "barrier_meV_per_formula_unit": {"r²SCAN+rVV10": 129.9, "r²SCAN": 143.9, "PBEsol": 132.2, "LDA": 126.1, "HSE06": 163.0}, "polarisation_uC_per_cm2": {"r²SCAN+rVV10": 66.8, "r²SCAN": 68.7, "PBEsol": 67.0, "LDA": 66.2}, "steepest_slope_as_a_field_there_and_back_MV_per_cm": {"r²SCAN+rVV10": [14.1, 13.7], "r²SCAN": [14.8, 14.6], "PBEsol": [14.5, 14.3], "LDA": [14.5, 14.3]}, "reversed_state's_energy_meV_per_formula_unit": {"r²SCAN+rVV10": 5.6, "r²SCAN": 6.0, "PBEsol": 4.9, "LDA": 4.5}, "r²SCAN+rVV10": {"anions'_mean_travel_against_the_cations_A": 0.724, "effective_charge_of_an_anion_over_that_travel_e": -2.05, "images": {"charge_switched_uC_per_cm2": [0.0, 8.1, 18.5, 31.8, 48.7, 67.7, 85.6, 101.8, 115.2, 125.7, 133.7], "energy_meV_per_formula_unit": [0.0, 7.6, 36.6, 75.0, 113.1, 129.9, 114.7, 78.0, 38.2, 12.8, 5.6], "largest_force_left_eV_per_A": 0.04}}, "top": {"r²SCAN+rVV10": {"a_b_c_A": [5.353, 5.137, 4.974], "angles_deg": [90.6, 90.0, 90.0], "volume_per_cation_site_A3": 34.2, "by_element": {"La": {"coordination": 6.7, "bond_A": 2.427, "bader_charge_e": 2.14}, "Zr": {"coordination": 6.2, "bond_A": 2.144, "bader_charge_e": 2.67}, "O": {"coordination": 3.1, "bond_A": 2.14, "bader_charge_e": -1.34}}, "mean_anion_shifts_from_fluorite_A": {"tetragonal_along_a": 0.353, "polar_along_c": 0.615, "antipolar_along_c": 0.614}, "mean_stress_in_the_plane_GPa": 4.8}, "gap_eV": {"r²SCAN+rVV10": 3.68, "HSE06": 4.75}}}}, "easiest_uniform_route": {"r²SCAN+rVV10": "with the layers changing roles", "HSE06": "with the layers changing roles"}, "lowest_free_path_found": {"search": "PET-MAD relaxed 14 paths, towards 3 reversed states. The one that was kept, by its r²SCAN+rVV10 top, began as the route with the layers changing roles, taken as a moving front. It has 3 high summits in PET-MAD, of which r²SCAN+rVV10 refined 1.", "barrier_meV_per_formula_unit": {"r²SCAN+rVV10": 20.2, "r²SCAN": 13.9, "PBEsol": 16.6, "LDA": 23.3}, "PET-MAD": {"deepest_well_on_the_way_under_both_polar_states_meV_per_formula_unit": 6}, "r²SCAN+rVV10": {"barrier_eV_per_cell": 0.65, "barrier_over_the_lowest_uniform_one": 0.62, "rows_of_oxygen_at_the_top": {"under a fifth of the way": 8, "on their way": 8, "over four fifths of the way": 0}}, "top": {"r²SCAN+rVV10": {"a_b_c_A": [5.353, 5.137, 5.134], "angles_deg": [89.9, 92.8, 90.0], "volume_per_cation_site_A3": 35.26, "by_element": {"La": {"coordination": 6.8, "bond_A": 2.41, "bader_charge_e": 2.15}, "Zr": {"coordination": 6.3, "bond_A": 2.135, "bader_charge_e": 2.68}, "O": {"coordination": 3.2, "bond_A": 2.144, "bader_charge_e": -1.35}}, "mean_anion_shifts_from_fluorite_A": {"tetragonal_along_a": 0.37, "polar_along_c": 0.176, "antipolar_along_c": 0.237}, "mean_stress_in_the_plane_GPa": 1.5}, "gap_eV": {"r²SCAN+rVV10": 3.9, "HSE06": 4.99}}}, "changes": {"from": "ZrO2 with La on 6.25% of the cation sites and compensating vacancies on 1.56% of the O sites, as a (001) film at 0% biaxial strain", "the barrier to uniform reversal by the tetragonal structure, in meV per formula unit": {"r²SCAN+rVV10": -2.6, "r²SCAN": -3.6, "PBEsol": -0.9, "HSE06": -3.6, "methods_agree_on_the_sign": "too close to tell among these, but there is no value in LDA", "note": "The other case's record lists a doubt on this."}, "the barrier to uniform reversal with the layers changing roles, in meV per formula unit": {"r²SCAN+rVV10": 0.1, "HSE06": -4.2, "methods_agree_on_the_sign": "too close to tell among these, but there is no value in r²SCAN, PBEsol and LDA", "note": "The other case's record lists a doubt on this. The two bands may pass by different structures halfway, where their antipolar shifts are 0.16 and 0.06 Å."}, "the barrier to uniform reversal across the cation planes, in meV per formula unit": {"r²SCAN+rVV10": 3.6, "r²SCAN": 6.2, "PBEsol": 3.1, "LDA": -0.8, "HSE06": 7.3, "methods_agree_on_the_sign": "too close to tell"}, "the barrier on the lowest free path found, in meV per formula unit": {"r²SCAN+rVV10": -5.9, "r²SCAN": -11.0, "LDA": 4.1, "methods_agree_on_the_sign": "no among these, but there is no value in PBEsol", "note": "The other case's record lists a doubt on this."}, "the polarisation that reverses by the tetragonal structure, in μC/cm²": {"r²SCAN+rVV10": -2.5, "r²SCAN": -3.6, "PBEsol": -2.6, "methods_agree_on_the_sign": "yes among these, but there is no value in LDA", "note": "The other case's record lists a doubt on this."}, "the polarisation that reverses across the cation planes, in μC/cm²": {"r²SCAN+rVV10": 1.3, "r²SCAN": 1.7, "PBEsol": 1.1, "LDA": 0.3, "methods_agree_on_the_sign": "too close to tell"}}, "r²SCAN+rVV10_structure_at_the_top_with_the_layers_changing_roles": {"cell_A": [[10.706, 0.0, 0.0], [0.0, 10.275, 0.0], [-0.294, -0.002, 10.232]], "fractional_positions": {"La": "0.9991 0.9989 0.0172; 0.2523 0.4951 0.2568", "Zr": "0.0092 0.0027 0.5094; 0.9883 0.2523 0.2692; 0.9845 0.2549 0.7648; 0.0021 0.5081 0.0057; 0.0135 0.5034 0.5076; 0.9951 0.7427 0.2584; 0.9907 0.7490 0.7566; 0.2426 0.0026 0.2736; 0.2385 0.9934 0.7599; 0.2462 0.2313 0.9932; 0.2617 0.2434 0.5129; 0.2365 0.5020 0.7704; 0.2602 0.7628 0.0249; 0.2630 0.7435 0.5115; 0.5006 0.0154 0.0178; 0.5124 0.0074 0.5197; 0.5082 0.2485 0.2768; 0.4875 0.2602 0.7707; 0.5045 0.5224 0.0036; 0.5088 0.5120 0.5106; 0.5047 0.7619 0.2707; 0.4856 0.7588 0.7674; 0.7436 0.0037 0.2584; 0.7433 0.9886 0.7650; 0.7508 0.2454 0.0059; 0.7613 0.2366 0.5127; 0.7338 0.5026 0.2622; 0.7379 0.4971 0.7613; 0.7565 0.7449 0.0055; 0.7662 0.7391 0.5045", "O": "0.1581 0.1333 0.1391; 0.1016 0.1262 0.3797; 0.1612 0.1196 0.6246; 0.1120 0.1382 0.8732; 0.0730 0.3820 0.1542; 0.1513 0.3760 0.4177; 0.0777 0.3921 0.6661; 0.1568 0.3900 0.9166; 0.1444 0.6305 0.1122; 0.1096 0.6326 0.3832; 0.1595 0.6255 0.6283; 0.0892 0.6170 0.8660; 0.1140 0.8685 0.1667; 0.1706 0.8927 0.4176; 0.0861 0.8842 0.6546; 0.1569 0.8714 0.8930; 0.4012 0.1724 0.1240; 0.3620 0.1271 0.3817; 0.4122 0.1294 0.6337; 0.3518 0.1171 0.8797; 0.4077 0.3704 0.4000; 0.3284 0.3639 0.6598; 0.3974 0.3734 0.9133; 0.4049 0.6466 0.1295; 0.3696 0.6344 0.3894; 0.4080 0.6248 0.6365; 0.3482 0.6290 0.8857; 0.3524 0.8994 0.1474; 0.4158 0.8758 0.4041; 0.3404 0.8672 0.6545; 0.4067 0.8736 0.9065; 0.6437 0.1411 0.1430; 0.6121 0.1227 0.3915; 0.6603 0.1232 0.6381; 0.5952 0.1416 0.8932; 0.5434 0.4094 0.1648; 0.6565 0.3739 0.3982; 0.5785 0.3882 0.6561; 0.6478 0.3930 0.9079; 0.6505 0.6359 0.1342; 0.6097 0.6287 0.3848; 0.6590 0.6238 0.6289; 0.6035 0.6422 0.8827; 0.5907 0.8989 0.1579; 0.6658 0.8761 0.3979; 0.5878 0.8844 0.6590; 0.6525 0.8956 0.9137; 0.8826 0.1342 0.1483; 0.8552 0.1078 0.3945; 0.9111 0.1244 0.6348; 0.8428 0.1235 0.8802; 0.8143 0.3711 0.1524; 0.9069 0.3591 0.4112; 0.8278 0.3598 0.6593; 0.9016 0.3609 0.9087; 0.8985 0.6252 0.1297; 0.8581 0.6107 0.3796; 0.9064 0.6209 0.6286; 0.8459 0.6108 0.8860; 0.8429 0.8671 0.1539; 0.9220 0.8524 0.4065; 0.8366 0.8669 0.6442; 0.8878 0.8533 0.8868"}}, "notes_on_the_results": {"doubts": ["In r²SCAN, the reversed state of the route with the layers changing roles relaxed to a structure nearer to the monoclinic phase. It ended 0.19 Å rms from the pure monoclinic phase, with 0 atoms over 0.7 Å from its sites, and 28% of the way to the tetragonal phase.", "In PBEsol, the reversed state of the route with the layers changing roles distorted past our own limits for counting it as that phase, or changed its variant. It ended 0.37 Å rms from the pure polar phase, with 7 atoms over 0.7 Å from its sites, and 46% of the way to the monoclinic phase.", "The structure found as the free path's top lies no higher than an end of its path in HSE06 (8.9 meV per formula unit), so it's no top there, and isn't given as a barrier."]}, "run_times": ["tighter r²SCAN+rVV10 relaxations of the phases in our DFT code, 5 runs (95 atoms): 63 to 85 s each on 8 vCPUs (AMD EPYC, AMD EPYC 9755).", "one route's r²SCAN+rVV10 relaxations and elastic bands in our DFT code, with starts and steps from PET-MAD, 4 runs (95 atoms): 665 to 1,666 s each on 8 vCPUs (AMD EPYC 9755, Intel Xeon 6975P-C).", "a search for paths with PET-MAD, and its r²SCAN+rVV10 saddles in our DFT code, 2 runs (95 atoms): 1,243 to 2,566 s each on 16 vCPUs (Intel Xeon Platinum 8259CL, Intel Xeon Platinum 8488C).", "r²SCAN+rVV10 single points in our DFT code, with a search for lower electronic states and Bader charges (95 atoms): 2,766 s on 8 vCPUs (Intel Xeon Platinum 8488C).", "the phases, bands and saddle relaxed again in r²SCAN, in our DFT code, with steps from PET-MAD (95 atoms): 1,317 s on 8 vCPUs (AMD EPYC 9755).", "tighter r²SCAN relaxations of the phases in our DFT code (95 atoms): 463 s on 8 vCPUs (Intel Xeon Platinum 8488C).", "r²SCAN single points in our DFT code, with a search for lower electronic states (95 atoms): 560 s on 8 vCPUs (AMD EPYC 9755).", "the phases, bands and saddle relaxed again in PBEsol, in our DFT code, with steps from PET-MAD (95 atoms): 1,246 s on 8 vCPUs (AMD EPYC 9755).", "tighter PBEsol relaxations of the phases in our DFT code (95 atoms): 127 s on 8 vCPUs (AMD EPYC 9755).", "PBEsol single points in our DFT code, with a search for lower electronic states (95 atoms): 143 s on 8 vCPUs (AMD EPYC 9755).", "the phases, bands and saddle relaxed again in LDA, in our DFT code, with steps from PET-MAD (95 atoms): 2,073 s on 8 vCPUs (Intel Xeon 6975P-C).", "tighter LDA relaxations of the phases in our DFT code (95 atoms): 233 s on 8 vCPUs (AMD EPYC 9755).", "LDA single points in our DFT code, with a search for lower electronic states (95 atoms): 393 s on 8 vCPUs (Intel Xeon Platinum 8488C).", "HSE06 single points in our DFT code, with a search for lower electronic states, 3 runs (95 atoms): 13 to 57 s each on one H100.", "r²SCAN+rVV10 single points in our DFT code, with a search for lower electronic states and Berry phases (95 atoms): 1,993 s on 8 vCPUs (AMD EPYC 9755).", "r²SCAN single points in our DFT code, with a search for lower electronic states and Berry phases (95 atoms): 1,381 s on 8 vCPUs (AMD EPYC 9755).", "PBEsol single points in our DFT code, with a search for lower electronic states and Berry phases (95 atoms): 297 s on 8 vCPUs (AMD EPYC 9755).", "LDA single points in our DFT code, with a search for lower electronic states and Berry phases (95 atoms): 471 s on 8 vCPUs (AMD EPYC 9755)."]}